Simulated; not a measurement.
{"title": "HF turning NH₂ into NH₃, with a second HF as the proton's relay, on AlN(10-10), with one NH₂ on each top Al and one H on each top N", "sort": "an anion's removal by an acid", "process": "chemical etching, by neutral molecules or atoms in a vacuum, with no ions, light or solvent", "equation": "*Al + *NH₂ + HF(g) + HF(g) → *Al–F + HF(g) + NH₃(g)", "notation": "A star marks an atom that is bound to the rest of the solid, a dot a dangling bond, and (g) one molecule or atom in the gas.", "surface": "AlN(10-10), with one NH₂ on each top Al and one H on each top N.", "molecules": ["HF, hydrogen fluoride"], "series": [{"series": "A molecule parts over two of the surface's atoms (the etchant: HF; the surface: AlN(10-10), with one NH₂ on each top Al and one H on each top N; the atoms to which its halves are drawn: Al and NH₂)", "what_changes": "the proton's relay", "here": "HF"}, {"series": "A molecule parts over two of the surface's atoms (the etchant: HF; the proton's relay: HF; the atoms to which its halves are drawn: a cation and NH₂)", "what_changes": "the surface and its site", "here": "AlN(10-10), with one NH₂ on each top Al and one H on each top N; Al and NH₂"}], "method": {"slab": "The slab was cut from the bulk crystal, with 4 bilayers and the same ending on its back. That and the lowest 2 bilayers are held. The best arrangements from annealing with the learned potential PET-MAD-S were at most 0.01 eV lower in DFT. For this record DFT relaxed all but the 72 held atoms of the slab's 144 (Al₄₈N₆₀H₃₆), in a periodic cell of 10.56 by 9.95 Å at 118° (0.93 nm²) that is 27.5 Å high. The cell's sides and the held atoms' places were set beforehand, with our DFT code, another plane-wave PAW code.", "dft": "Plane-wave PAW DFT in VASP 6.6.1, with a cutoff of 500 eV, the Γ point alone, Gaussian smearing of 0.01 eV and a dipole correction. Each gas is one molecule in a box, at the same cutoff. The PAW datasets are VASP's Al, F_GW_new, H_GW and N_GW_new, whose projectors are applied in real space on slabs. Structures were converged on r²SCAN+rVV10's own forces, to 0.03 eV/Å unless a doubt says otherwise, by our optimiser, in which a learned potential only chooses the next point. Each energy is then a single point from a fresh start, with its total moment held at a whole number. Where a closed shell on a slab had orbitals that polarise easily, or a narrow gap, a start with opposed moments was tried too, and a triplet if that won, if the gap was narrow or, in r²SCAN+rVV10, if one atom had filled and empty levels close together. A molecule with a small gap was tried at other total moments. Other methods began from r²SCAN+rVV10's moments, and on a slab kept an open shell's total. The lowest state is given, and that search can miss a lower one. The values in HSE06-D3(BJ), rev-vdW-DF2 and RPBE are such single points on r²SCAN+rVV10's structures, and not those methods' own minima or saddles. RPBE has no dispersion term, so can put a state that dispersion binds, as it does a large adsorbed molecule, far too high. Short launches in RPBE start each run, seed its spins, and print the charges of r²SCAN+rVV10's orbitals, which they then hold still. Their energies and forces, of which VASP can warn, aren't used. HSE06's exact exchange is on VASP's coarser grid (PRECFOCK = Fast), which by an estimate puts about 1% of such cases off by 0.02 to 0.05 eV, or over 10% of a small value.", "search": "Paths were searched with the potential PET-MAD (PET-MAD-S 1.6, learned from r²SCAN without spin), with D3(BJ) added. From 3 choices of reacting atoms it relaxed 222 poses with the bonds half made, tried to climb from 28 of them to saddles, and drove the bonds from 16 other starts, and found 17 paths, repeats included. The choices were of these sorts: over two bonded atoms; over two atoms that aren't bonded. 7 of the lowest paths were then tried in DFT. The record gives one that runs downhill from the gas if there is one, and otherwise the lowest, preferring those without side reactions. Each saddle has a negative curvature in DFT, and was followed down on both sides. A lower path, or another reaction altogether, may exist. Any barrier between the gas and the path's start wasn't searched for in DFT. Beside those counts, a second search from 40 new starts, with another learned potential, offered DFT one further path. The lowest product was also sought by a second search, from new starts.", "zero_point_terms": "They are harmonic, from the vibrations of 12 atoms at and around the reacting bonds, with all the others held. DFT's are from central differences of 0.03 Å, which soften the turning of an X–H, so that a free H₂'s or HF's reads up to about 200i cm⁻¹. "}, "known_errors": ["This sort of step hasn't been checked against measurements. Where 17 saddles from the same search were set against experiments, mostly for small molecules on silicon and metals, r²SCAN+rVV10's energy from the gas was off by 0.38 eV on average (70% of their mean size), and too low in 16. These checks, and any counts of repeated searches, are from calculations in our DFT code, another code. The quickest 26 of 28 steps that were searched afresh in both codes had the same sort of outcome, though in one a search found only a part of the path. Their r²SCAN+rVV10 barriers and other energies differed by a mean 0.018 eV (under 2%), and by at most 0.05 eV but for two reaction energies (0.13 and 0.28 eV), whose searches probably found different products. The other 2 weren't compared.", "In a random 44 steps with a whole barrier, a harder search from another seed moved that by a mean 0.04 eV (3%), and lowered no highest saddle by over 0.05 eV, but in two it found only a barrier 0.3 or 0.5 eV (5 or 48%) higher. Of eight with a partial or stray path, it lowered one by 1.05 eV (75% of those barriers' mean). Of 11 with no barrier, it gave a saddle in one. ", "Energies are electronic ones, extrapolated to no smearing, with no zero-point, thermal or entropy terms and no spin–orbit coupling. They hold for this slab and coverage, and the slab's size wasn't varied for this case."], "doubts": ["Some of these results are doubtful; see the notes after them."], "reacting_bonds": {"mechanism_searched": "The molecule's F goes to Al. Its H goes to NH₂, which leaves as NH₃. The proton goes by way of a second HF, which takes it and gives up one of its own.", "site_and_mechanism": "over two bonded atoms", "bonds_to_form": ["Al85–F145", "F147–H146", "N97–H148"], "bonds_to_break": ["F145–H146", "F147–H148"], "bonds_free_to_break_or_stay": ["N97–Al85"]}, "outcome": "One saddle was found on the path. The step's largest rise is from the path's start to the products apart.", "values": [{"quantity": "barrier, for a later part of the step", "definition": "The energy of the saddle less that of the path's start.", "eV": {"r²SCAN+rVV10": 0.5, "HSE06-D3(BJ)": 0.56, "rev-vdW-DF2": 0.54, "RPBE": 0.7}, "agreement": "The slab's 3 methods with dispersion span 0.06 eV, or 12% of r²SCAN+rVV10's value.", "zero_point_term_to_add_eV": {"r²SCAN+rVV10": 0.02}}, {"quantity": "saddle's energy from the gas, for a later part of the step", "definition": "The energy of the saddle less that of the reactants apart. It's negative where the saddle lies below the gas's level.", "eV": {"r²SCAN+rVV10": -1.51, "HSE06-D3(BJ)": -1.27, "rev-vdW-DF2": -1.33, "RPBE": -0.48}, "agreement": "The slab's 3 methods with dispersion agree on the sign, and span 0.24 eV, or 16% of r²SCAN+rVV10's value. RPBE, without dispersion, has the same sign as r²SCAN+rVV10.", "zero_point_term_to_add_eV": {"r²SCAN+rVV10": 0.23}}, {"quantity": "reverse barrier, for a part of the step", "definition": "The energy of the saddle less that of the path's end.", "eV": {"r²SCAN+rVV10": 0.07, "HSE06-D3(BJ)": 0.06, "rev-vdW-DF2": 0.04, "RPBE": 0.05}, "agreement": "The slab's 3 methods with dispersion span 0.03 eV.", "zero_point_term_to_add_eV": {"r²SCAN+rVV10": -0.02}}, {"quantity": "largest rise", "definition": "Each method's own largest rise from one state to a later one, between the reactants and the products, among the states that it calculated. In r²SCAN+rVV10 it's from the path's start to the products apart.", "eV": {"r²SCAN+rVV10": 0.57, "HSE06-D3(BJ)": 0.56, "rev-vdW-DF2": 0.54, "RPBE": 0.7}, "agreement": "The slab's 3 methods with dispersion span 0.03 eV, or 5% of r²SCAN+rVV10's value.", "zero_point_term_to_add_eV": {"r²SCAN+rVV10": -0.17}}, {"quantity": "reaction energy", "definition": "The energy of the products apart less that of the reactants apart. It's negative where the step releases energy. The surface after was relaxed from this path's end, and may not be in its lowest form.", "eV": {"r²SCAN+rVV10": -1.44, "HSE06-D3(BJ)": -1.32, "rev-vdW-DF2": -1.37, "RPBE": -1.57}, "agreement": "The slab's 3 methods with dispersion agree on the sign, and span 0.12 eV, or 8% of r²SCAN+rVV10's value. RPBE, without dispersion, has the same sign as r²SCAN+rVV10.", "zero_point_term_to_add_eV": {"r²SCAN+rVV10": 0.04}}, {"quantity": "reaction energy before anything leaves", "definition": "The energy of the path's end less that of the reactants apart.", "eV": {"r²SCAN+rVV10": -1.58, "HSE06-D3(BJ)": -1.33, "rev-vdW-DF2": -1.37, "RPBE": -0.53}, "agreement": "The slab's 3 methods with dispersion agree on the sign, and span 0.25 eV, or 16% of r²SCAN+rVV10's value. RPBE, without dispersion, has the same sign as r²SCAN+rVV10.", "zero_point_term_to_add_eV": {"r²SCAN+rVV10": 0.25}}, {"quantity": "desorption energy of what leaves", "definition": "The energy of the products apart less that of the path's end. It includes the surface's relaxation afterwards, and no barrier to it was searched for.", "eV": {"r²SCAN+rVV10": 0.14, "HSE06-D3(BJ)": 0.01, "rev-vdW-DF2": 0.0, "RPBE": -1.04}, "agreement": "The slab's 3 methods with dispersion span 0.14 eV, or 100% of r²SCAN+rVV10's value. RPBE, without dispersion, has the opposite sign to r²SCAN+rVV10.", "zero_point_term_to_add_eV": {"r²SCAN+rVV10": -0.21}}], "rate_constants": {"about": "log₁₀ of rates in s⁻¹ over one saddle at one site, by harmonic transition-state theory. Each takes its method's energies, and r²SCAN+rVV10's quantum vibrations of the atoms that the zero-point terms cover, with those under 50 cm⁻¹ raised to that. The spread is that of the methods with dispersion. It isn't the whole error, since tunnelling, other paths, anharmonic motion and the other atoms' entropy are left out. None is given where a barrier is too low for the theory, or from a molecule that the method binds by under 3kT. They haven't been checked against measurements, and aren't rates of growth or etching.", "tables": [{"of": "From the path's start over the saddle. The molecule can desorb instead, so this doesn't rank gases by how readily they react. That saddle is only a later part's, and an earlier one may lie higher.", "rates": [{"celsius": 25, "log10_per_second": {"r²SCAN+rVV10": 3.3, "HSE06-D3(BJ)": 2.4, "rev-vdW-DF2": 2.6, "RPBE": 0.0}, "spread_in_decades": 0.9}, {"celsius": 250, "log10_per_second": {"r²SCAN+rVV10": 7.2, "HSE06-D3(BJ)": 6.7, "rev-vdW-DF2": 6.8, "RPBE": 5.3}, "spread_in_decades": 0.5}, {"celsius": 600, "log10_per_second": {"r²SCAN+rVV10": 9.3, "HSE06-D3(BJ)": 9.0, "rev-vdW-DF2": 9.0, "RPBE": 8.1}, "spread_in_decades": 0.3}]}]}, "notes": ["A separate search over sites and conformers found no product of this equation alone that lies more than 0.05 eV below this path's."], "states": {"about": "All of these are r²SCAN+rVV10's, unless a key names another method. An atom's number is its place in the cell, and a bonded neighbour is any atom within about 1.3 times the sum of the covalent radii, which at a saddle can be a mere contact. Energies count from the surface before the step, with any arriving gas far away. An imaginary wavenumber is from DFT's curvature along a direction that the optimiser's model gave, so its size is roughly a lower limit. Stiff vibrations are the harmonic ones above 1300 cm⁻¹, of the atoms around the reacting bonds alone. A slab's gap and edges are those of the whole thin slab at its k-points, surface states and underside included, so they aren't the material's own. Where a molecule has no bound empty level, its LUMO is a state of its box. The dipole is the whole cell's, and is positive where its positive end is on top. Bader's charges are from VASP's smooth valence density, in basins that critic2 found, and in tests lay up to 0.23 e from those of our DFT code (about 6% of Si's, and 10% of H's). ", "in_order": [{"state": "the surface before the step", "is": "a minimum", "lengths_Å": {"N97–Al85": 1.83}, "stiff_vibrations_per_cm": [1570, 3288, 3459, 3555], "bonded_neighbours_Å": {"Al85": "N97 1.83, N81 1.89, N91 1.90, N79 1.90", "N97": "H99 1.01, H98 1.02, Al85 1.83"}, "bader_charges_e": {"Al85": 2.42, "N97": -1.63}, "gap_eV": {"r²SCAN+rVV10": 4.14, "HSE06-D3(BJ)": 4.91}, "band_edges_from_the_vacuum_eV": {"r²SCAN+rVV10": {"highest_filled": -5.28, "lowest_empty": -1.14}, "HSE06-D3(BJ)": {"highest_filled": -5.93, "lowest_empty": -1.01}}, "dipole_e_Å": 0.0}, {"state": "the first arriving gas", "is": "a molecule of HF", "lengths_Å": {"F145–H146": 0.92}, "stiff_vibrations_per_cm": [4055], "bonded_neighbours_Å": {"F145": "H146 0.92", "H146": "F145 0.92"}, "bader_charges_e": {"F145": -0.77, "H146": 0.77}, "homo_lumo_gap_eV": {"r²SCAN+rVV10": 9.72, "HSE06-D3(BJ)": 10.73}}, {"state": "the second arriving gas", "is": "a molecule of HF", "lengths_Å": {"F147–H148": 0.92}, "stiff_vibrations_per_cm": [4055], "bonded_neighbours_Å": {"F147": "H148 0.92", "H148": "F147 0.92"}, "bader_charges_e": {"F147": -0.77, "H148": 0.77}, "homo_lumo_gap_eV": {"r²SCAN+rVV10": 9.72, "HSE06-D3(BJ)": 10.73}}, {"state": "the path's start", "is": "a minimum", "energy_eV": -2.01, "lengths_Å": {"Al85–F145": 3.96, "F147–H146": 1.22, "N97–H148": 1.05, "F145–H146": 1.07, "F147–H148": 1.6, "N97–Al85": 1.93}, "stiff_vibrations_per_cm": [1352, 1566, 1702, 1757, 2921, 3171, 3280, 3388], "bonded_neighbours_Å": {"Al85": "N79 1.86, N81 1.86, N91 1.88, N97 1.93", "N97": "H99 1.02, H98 1.03, H148 1.05, Al85 1.93", "F145": "H146 1.07", "H146": "F145 1.07, F147 1.22", "F147": "H146 1.22", "H148": "N97 1.05"}, "bader_charges_e": {"Al85": 2.41, "N97": -1.58, "F145": -0.82, "H146": 0.74, "F147": -0.8, "H148": 0.56, "sum over the atoms from the gas": -0.32}, "gap_eV": {"r²SCAN+rVV10": 3.61, "HSE06-D3(BJ)": 4.36}, "dipole_e_Å": -0.51}, {"state": "the saddle", "is": "a saddle", "energy_eV": -1.51, "lengths_Å": {"Al85–F145": 2.5, "F147–H146": 1.03, "N97–H148": 1.03, "F145–H146": 1.28, "F147–H148": 1.88, "N97–Al85": 1.97}, "angles_deg": {"H146–F145–Al85": 103, "N97–Al85–F145": 67, "F145–H146–F147": 166, "H148–F147–H146": 72, "F147–H148–N97": 155, "Al85–N97–H148": 108}, "stiff_vibrations_per_cm": [1358, 1559, 1701, 2137, 3097, 3313, 3420, 3470], "bonded_neighbours_Å": {"Al85": "N81 1.86, N91 1.88, N79 1.90, N97 1.97", "N97": "H98 1.02, H148 1.03, H99 1.04, Al85 1.97", "F145": "Al87 2.32", "H146": "F147 1.03", "F147": "H146 1.03", "H148": "N97 1.03"}, "bader_charges_e": {"Al85": 2.42, "N97": -1.49, "F145": -0.85, "H146": 0.74, "F147": -0.81, "H148": 0.5}, "gap_eV": {"r²SCAN+rVV10": 3.98, "HSE06-D3(BJ)": 4.76}, "dipole_e_Å": -0.17, "other_bonds_since_the_reactants": "Al87–F145 formed"}, {"state": "the path's end", "is": "a minimum", "energy_eV": -1.58, "lengths_Å": {"Al85–F145": 2.02, "F147–H146": 0.98, "N97–H148": 1.02, "F145–H146": 1.43, "F147–H148": 2.09, "N97–Al85": 2.02}, "stiff_vibrations_per_cm": [1364, 1576, 1698, 2906, 2980, 3392, 3425, 3492], "bonded_neighbours_Å": {"Al85": "N81 1.89, N91 1.90, N79 1.96, N97 2.02, F145 2.02", "N97": "H98 1.02, H148 1.02, H99 1.05, Al85 2.02", "F145": "Al85 2.02, Al87 2.10", "H146": "F147 0.98", "F147": "H146 0.98", "H148": "N97 1.02"}, "bader_charges_e": {"Al85": 2.44, "N97": -1.45, "F145": -0.88, "H146": 0.76, "F147": -0.8, "H148": 0.47}, "gap_eV": {"r²SCAN+rVV10": 3.96, "HSE06-D3(BJ)": 4.73}, "dipole_e_Å": -0.01, "other_bonds_since_the_reactants": "Al87–F145 formed"}, {"state": "the surface after the step", "is": "a minimum", "lengths_Å": {"Al85–F145": 1.69}, "stiff_vibrations_per_cm": [3292], "bonded_neighbours_Å": {"Al85": "F145 1.69, N79 1.87, N81 1.87, N91 1.88", "F145": "Al85 1.69"}, "bader_charges_e": {"Al85": 2.44, "F145": -0.87}, "gap_eV": {"r²SCAN+rVV10": 4.18, "HSE06-D3(BJ)": 4.93}, "band_edges_from_the_vacuum_eV": {"r²SCAN+rVV10": {"highest_filled": -5.56, "lowest_empty": -1.39}, "HSE06-D3(BJ)": {"highest_filled": -6.23, "lowest_empty": -1.3}}, "dipole_e_Å": -0.15}, {"state": "the first leaving gas", "is": "a molecule of HF", "lengths_Å": {"F147–H146": 0.92}, "stiff_vibrations_per_cm": [4049], "bonded_neighbours_Å": {"H146": "F147 0.92", "F147": "H146 0.92"}, "bader_charges_e": {"H146": 0.75, "F147": -0.75}, "homo_lumo_gap_eV": {"r²SCAN+rVV10": 9.72, "HSE06-D3(BJ)": 10.73}}, {"state": "the second leaving gas", "is": "a molecule of NH₃", "lengths_Å": {"N97–H148": 1.01}, "stiff_vibrations_per_cm": [1662, 1665, 3449, 3570, 3573], "bonded_neighbours_Å": {"N97": "H98 1.01, H148 1.01, H99 1.01", "H148": "N97 1.01"}, "bader_charges_e": {"N97": -1.23, "H148": 0.4}, "homo_lumo_gap_eV": {"r²SCAN+rVV10": 6.21, "HSE06-D3(BJ)": 6.76}}]}, "structures": {"about": "Positions in Å of the reacting groups and the atoms that hold them, with the vacuum along +z. The minima and saddles are r²SCAN+rVV10's. The slab is periodic in its plane, so two bonded atoms may be printed a cell apart.", "the path's start": "N79 -3.24 6.06 16.59; N81 -0.50 7.52 16.59; Al85 -2.14 7.29 17.43; Al87 0.61 8.74 17.54; N91 -3.02 8.95 17.42; N97 -1.91 6.85 19.29; H98 -0.92 6.97 19.56; H99 -2.29 5.94 19.55; F145 -1.39 10.02 20.21; H146 -2.32 9.49 20.34; F147 -3.33 8.81 20.34; H148 -2.46 7.55 19.85", "the saddle": "N79 -3.23 6.08 16.62; N81 -0.50 7.52 16.66; Al85 -2.14 7.34 17.53; Al87 0.58 8.75 17.68; N91 -3.07 8.97 17.41; N97 -2.15 6.57 19.34; H98 -1.20 6.45 19.71; H99 -2.74 5.72 19.43; F145 -1.14 8.86 19.23; H146 -2.10 9.04 20.05; F147 -2.99 8.99 20.59; H148 -2.58 7.26 19.97", "the path's end": "N79 -3.22 6.10 16.65; N81 -0.49 7.51 16.63; Al85 -2.09 7.37 17.62; Al87 0.56 8.74 17.69; N91 -3.08 8.99 17.41; N97 -2.27 6.45 19.40; H98 -1.37 6.19 19.79; H99 -2.97 5.67 19.45; F145 -1.10 8.53 18.95; H146 -1.90 9.02 20.03; F147 -2.62 9.15 20.68; H148 -2.62 7.16 20.06"}, "notes_on_the_results": {"doubts": ["At the path's start F147–H148 parted already. No saddle was located for that, and one may lie higher."]}, "run_times": ["search for the step's paths with the learned potential PET-MAD and D3(BJ) (148 atoms): 8,873 s on 16 vCPUs (Intel Xeon).", "starts for a second search with the learned potential PET-MAD and D3(BJ) (148 atoms): 522 s on 8 vCPUs (AMD EPYC).", "searches for saddles and their ends with a learned potential, and not DFT (148 atoms): 160 s on one shared H100.", "single points on a second search's paths with the learned potential PET-MAD and D3(BJ) (148 atoms): 144 s on 4 vCPUs (AMD EPYC).", "r²SCAN+rVV10 relaxation in VASP, with the learned potential PET-MAD choosing the steps, 9 runs (142 to 144 atoms): 192 to 854 s each on 32 vCPUs (AMD EPYC, Intel Xeon).", "r²SCAN+rVV10 single point in VASP, after a rough start in RPBE, 12 runs (142 to 148 atoms): 148 to 286 s each on 32 vCPUs (AMD EPYC, Intel Xeon).", "r²SCAN+rVV10 relaxation of a molecule in VASP, with the learned potential PET-MAD choosing the steps, 4 runs (2 to 4 atoms): 57 to 140 s each on 8 vCPUs (AMD EPYC, Intel Xeon).", "r²SCAN+rVV10 single point of a molecule in VASP, after a rough start in RPBE, 4 runs (2 to 4 atoms): 80 to 135 s each on 8 vCPUs (AMD EPYC, Intel Xeon).", "r²SCAN+rVV10 search for saddles and their ends in VASP, with the learned potential PET-MAD choosing the steps (148 atoms): 4,737 s on 32 vCPUs (AMD EPYC).", "search for the lowest product with the learned potential PET-MAD and D3(BJ), 2 runs (146 to 148 atoms): 396 to 508 s each on 16 vCPUs (AMD EPYC).", "first guesses at the step's saddles with the learned potential PET-MAD and D3(BJ) (146 atoms): 329 s on 16 vCPUs (Intel Xeon).", "relaxations with a learned potential, and not DFT (142 atoms): 28 s on one shared H100.", "relaxations with the learned potential PET-MAD and D3(BJ) (142 atoms): 52 s on 8 vCPUs (Intel Xeon).", "rev-vdW-DF2 single point of a molecule in VASP, after a rough start in RPBE, 3 runs (2 to 4 atoms): 34 to 37 s each on 8 vCPUs (AMD EPYC).", "RPBE single point of a molecule in VASP, after a rough start in RPBE, 3 runs (2 to 4 atoms): 17 to 20 s each on 8 vCPUs (AMD EPYC).", "HSE06-D3(BJ) single point of a molecule in VASP, after a rough start in RPBE, 3 runs (2 to 4 atoms): 27 to 31 s each on 8 vCPUs (AMD EPYC).", "rev-vdW-DF2 single point in VASP, after a rough start in RPBE, 5 runs (142 to 148 atoms): 130 to 171 s each on 16 vCPUs (AMD EPYC, Intel Xeon).", "RPBE single point in VASP, after a rough start in RPBE, 5 runs (142 to 148 atoms): 99 to 156 s each on 16 vCPUs (AMD EPYC).", "HSE06-D3(BJ) single point in VASP, after a rough start in RPBE, 5 runs (142 to 148 atoms): 241 to 654 s each on 32 vCPUs (AMD EPYC, Intel Xeon).", "r²SCAN+rVV10 force constants by finite differences in VASP, 5 runs (142 to 148 atoms): 2,624 to 4,292 s each on 32 vCPUs (AMD EPYC, Intel Xeon).", "r²SCAN+rVV10 force constants by finite differences in VASP, 3 runs (2 to 4 atoms): 263 to 609 s each on 8 vCPUs (AMD EPYC)."]}